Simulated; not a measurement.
{"title": "A matched pair for the selective deposition of HfO₂: Hf(OtBu)₄, with no inhibitor, on Cu(111) and on Si₃N₄", "precursor": "Hf(OtBu)₄ [tetrakis(tert-butoxo)hafnium]", "series": ["Selective deposition: each precursor, with no inhibitor, on two surfaces. The first is bare Cu(111), and the second is amorphous Si₃N₄ with 4.3 NH₂ and 4.3 NH per nm²", "Selective deposition: Hf(OtBu)₄ [tetrakis(tert-butoxo)hafnium], with no inhibitor, on two surfaces. The first is bare Cu(111), and the second is each member in turn"], "method": "Plane-wave PAW DFT, on periodic slabs. Learned potentials quenched any glass and proposed the poses and paths, and r²SCAN+rVV10 refined the lowest, so it gives the structures, bond lengths and charges. The other functionals' energies are single points on those structures, with hybrids only where the slab has a gap. A lower pose or path may exist, and only a few sorts of first reaction were searched.", "known_errors": "Such calculations failed our test of whether they predict a measured selectivity. A kinetic rule, which we fixed beforehand, turned their energies into a call of growth on one surface, on the other, or with no selectivity. It was right for 22 of 50 published cases (44%), where always saying “no selectivity” is right for 25. Of the 25 selective cases it got 6 and had 3 backwards, and it called 9 of the other 25 selective. Where all the functionals agreed it was right for 19 of 38. On 24 further cases it got 11, as does that same guess. This tests the slabs, the energies and that rule together, and says nothing of any one energy's accuracy. The simpler comparisons of rates that are given here weren't tested themselves, and neither they nor the methods' agreement should be read as a forecast of whether or where a film grows. Each surface is one small, ideal patch, which is taken to stay as it is. A rate is that of the most reactive site that was found, however scarce, so a face with few such sites can seem as reactive as one with many. Steps, grain boundaries, dirt, later reactions, the precursor's decomposition in the gas and the growth of nuclei are left out, so a ratio of first steps' rates isn't a film's selectivity. This method's transition states missed our check against measurements: r²SCAN+rVV10 put 18 of 19, mostly of small molecules on silicon and metals, lower against the gas than experiments do, and was off by 0.38 eV on average (76% of their mean size, or 3.7 decades in a rate at 250 °C), and rev-vdW-DF2 by 0.30 eV (59%). A second check judged r²SCAN+rVV10's mean errors by pass marks that we fixed beforehand. Its measurements are mostly of small molecules, and its desorptions mostly of weakly bound ones, near 200 K. The 55 free-energy barriers to desorption from metals were 22% off, mostly too high, which passes, but is no better than guessing one value for all (rev-vdW-DF2 was 30% off, mostly too low, and misses). Without Au and Ag r²SCAN+rVV10's error is 32%, which would miss. The 31 on bare oxides and graphite were 18% off, which passes (rev-vdW-DF2 was 29% off, and misses). The 20 prefactors of desorption were 1.5 decades off, mostly too high, which only just passes, but is no better than guessing one value for all. The 16 free-energy barriers to a first reaction on metals were 26% off, mostly too low, which misses (rev-vdW-DF2 was 26% off, mostly too low, and misses). The 14 free-energy barriers to a layer's decomposition on metals were 51% off, mostly too high, which misses, and is no better than guessing one value for all (rev-vdW-DF2 was 50% off, and misses). The worst was four times too high, in a perfect layer that left its fragments no free site, and 3 more layers gave no value. The 10 chances that a precursor reacts at a collision were 4.2 decades off, too high in 8, which misses, and is no better than guessing one value for all (rev-vdW-DF2 was 4.0 decades off, too high in 8, and misses). About half of those references are our estimates from the dose that saturates a face, whereas the calculation is for its best site. The 12 chances that H₂ or CH₄ reacts at a collision with a metal were 1.6 decades off, too high in 12, which passes (rev-vdW-DF2 was 1.0 decades off, too high in 10, and passes). The 43 full layers' densities were 27% off, which misses. On metals the outcome was right for 42 of 43 molecules that react on heating, and 18 of 27 that leave whole, which misses. Another 5 of its slowest cases hadn't ended. No rate was checked for a precursor of Mo, Ru or Hf, on a native oxide, or for any precursor on a layer. The Si₃N₄ slab isn't in its lowest form. The values here count from the slab as it was prepared, unless they say otherwise.", "definitions": "Energies are electronic ones, in eV, with no zero-point term. A binding energy, a top and a reaction energy count from the surface and the molecule apart, and are negative where they lie lower. A reaction's top is its highest saddle, or what stands in for one, and its products may lie higher still. Its barrier is that top above the whole molecule's bound state, as it's given. No barrier was searched between that state and the gas or a path's start, so the desorption barrier is taken as the binding's size. A reaction's values are those of the site where its path was followed, and its product may lie lower at another. A table of the fastest reaction's rates takes each method's own fastest at each temperature. A star marks what is bound to the surface, and ·H a molecule or ligand that has taken up a hydrogen.", "rates": {"about": "Rates are by transition-state theory, from each named method's energies on r²SCAN+rVV10's structures, with a value for each temperature. The spread is the range of the methods' logarithms. rev-vdW-DF2 and optB88-vdW are close kin, so their agreement shows little. Gases are ideal, with their translation, rigid rotation, symmetry number and spin. Calculated vibrations are r²SCAN+rVV10's harmonic ones, of the whole molecule and of the surface's light atoms that it engages. A small imaginary one counts as real, and any under 50 cm⁻¹ is raised to that. Every site is taken to cover 0.2 nm², to match the calculated one, to ignore its neighbours and to trap each molecule that strikes it while it's empty. Desorption follows from that by detailed balance. “At once” marks a constant over kT/h, about 10¹³ s⁻¹, where this theory fails and no spread is given. A reaction's rate is how fast an unreacted site is converted for good, if that were its only reaction. A product can fall back until its by-product leaves, or until a further step uses it up, which is assumed to take a second. Only the time that a site spends unreacted is counted, so a rate can exceed that step's. An H atom that splits off an arriving molecule on a metal is assumed not to return. The rate includes the wait for a molecule, so it can't exceed the collisions, and methods that all reach that limit may still differ on the barrier. Tunnelling, other conformers and a weakly bound molecule's free gliding are left out, so the spread isn't the whole error. These are single steps on an ideal face, and not rates of growth.", "celsius": [150, 250, 350], "pressures_Pa": {"precursor": 10}}, "surfaces": {"Cu(111)": {"is": "bare Cu(111)", "work_function_eV": {"r²SCAN+rVV10": 4.94}}, "Si₃N₄": {"is": "amorphous Si₃N₄ with 4.3 NH₂ and 4.3 NH per nm²", "note": "This is one patch of 1.2 nm² of one glass, whose sites differ from each other and from other patches'. Its top has tetrahedra that share an edge, which may be unusually reactive.", "slab's_band_edges_from_the_vacuum_eV": {"r²SCAN+rVV10": {"highest_filled": -4.53, "lowest_empty": -0.76}, "HSE06-D3(BJ)": {"highest_filled": -5.15, "lowest_empty": -0.75}}}}, "precursor_on_the_clean_surfaces": {"Cu(111)": {"cell": "1.48 nm², 108 atoms before the gas, 3×3 k-points and 540 eV", "whole_molecule": {"held_by": "4 bonds between its Hf and the face's Cu and 2 bonds between its O and the face's Cu", "shortest_distances_Å": {"its Hf to the face's Cu": 2.94, "its O to the face's Cu": 2.05}, "its_most_stretched_bond": "Hf–O, by 10%", "bader_charge_of_the_bound_molecule_e": -0.1, "binding_energy_eV": {"r²SCAN+rVV10": -1.62, "rev-vdW-DF2": -0.87, "optB88-vdW": -1.29, "spread": "0.75 eV (46%)"}, "vibrations": "calculated", "desorption": {"log10_prefactor_per_second_at_250_C": 22.0, "log10_rate_constant_per_second": {"r²SCAN+rVV10": [2.8, 6.5, 8.9], "rev-vdW-DF2": [11.7, "at once", "at once"], "optB88-vdW": [6.7, 9.7, 11.6], "spread": [8.9, null, null]}}}, "fastest_reaction_by_r²SCAN+rVV10_at_250_C": {"equation": "Hf(OtBu)₄ → Hf(OtBu)₃* + OtBu*", "doubts": ["Some of these results are doubtful; see the notes after them."], "sort": "scission of its Hf–OtBu bond", "lengths_at_its_top_Å": {"Hf–O, parting": 3.09}, "bader_charge_of_the_gas's_atoms_at_its_end_e": -0.12, "barrier_eV": {"r²SCAN+rVV10": 0.59, "rev-vdW-DF2": 0.52, "optB88-vdW": 0.53, "spread": "0.07 eV (12%)"}, "top_eV": {"r²SCAN+rVV10": -1.03, "rev-vdW-DF2": -0.35, "optB88-vdW": -0.76, "spread": "0.68 eV (66%)"}, "reaction_energy_eV": {"r²SCAN+rVV10": -1.97, "rev-vdW-DF2": -1.26, "optB88-vdW": -1.66, "spread": "0.71 eV (36%)"}, "vibrations": "calculated", "log10_prefactor_per_second_at_250_C": 13.8, "notes_on_the_results": {"doubts": ["By r²SCAN+rVV10 at 250 °C its product mostly falls back, so its rate rests on the assumed further step, and would be higher if that is quicker, as when its parts move apart on the metal or one of them desorbs.", "On its path the molecule comes near its periodic image, so the values include that contact.", "Its reaction energy is that of a lower form of the product, to which no way was calculated."]}}, "log10_rate_of_the_fastest_reaction_per_site_per_second": {"r²SCAN+rVV10": [4.1, 3.0, 0.1], "rev-vdW-DF2": [-1.0, -3.8, -5.7], "optB88-vdW": [3.6, 0.0, -2.5], "spread": [5.1, 6.8, 5.8]}, "other_reactions": [{"equation": "Hf(OtBu)₄ → C₁₆H₃₅HfO₄* + H*, by C–H scission", "doubts": ["Some of these results are doubtful; see the notes after them."], "r²SCAN+rVV10": {"top_eV": -0.35, "reaction_energy_eV": -1.03}, "notes_on_the_results": {"doubts": ["Its reaction energy is that of a lower form of the product, to which no way was calculated."]}}]}, "Si₃N₄": {"cell": "2.33 nm², 210 atoms before the gas, 1×1 k-points and 540 eV", "whole_molecule": {"held_by": "2 bonds between its Hf and the face's N and 1 hydrogen bond between its O and the face's H", "shortest_distances_Å": {"its Hf to the face's N": 2.39, "its O to the face's H": 1.94}, "its_most_stretched_bond": "Hf–O, by 8%", "bader_charge_of_the_bound_molecule_e": -0.11, "binding_energy_eV": {"r²SCAN+rVV10": -1.5, "rev-vdW-DF2": -1.13, "optB88-vdW": -1.64, "HSE06-D3(BJ)": -1.54, "ωB97M-V": -1.7, "spread": "0.57 eV (38%)"}, "vibrations": "calculated", "desorption": {"log10_prefactor_per_second_at_250_C": 24.1, "log10_rate_constant_per_second": {"r²SCAN+rVV10": [7.4, 10.6, 12.7], "rev-vdW-DF2": [11.8, "at once", "at once"], "optB88-vdW": [5.6, 9.2, 11.6], "HSE06-D3(BJ)": [6.9, 10.2, 12.4], "ωB97M-V": [5.0, 8.6, 11.1], "spread": [6.8, null, null]}}}, "fastest_reaction_by_r²SCAN+rVV10_at_250_C": {"equation": "N–H* + Hf(OtBu)₄ → N–Hf(OtBu)₃* + tBuOH", "sort": "exchange of its OtBu with the face's N–H", "lengths_at_its_top_Å": {"N–H, parting": 1.28, "H–O, forming": 1.25, "Hf–N, forming": 2.27}, "barrier_eV": {"r²SCAN+rVV10": 0.52, "rev-vdW-DF2": 0.48, "optB88-vdW": 0.52, "HSE06-D3(BJ)": 0.53, "ωB97M-V": 0.63, "spread": "0.15 eV (29%)"}, "top_eV": {"r²SCAN+rVV10": -0.98, "rev-vdW-DF2": -0.64, "optB88-vdW": -1.12, "HSE06-D3(BJ)": -1.01, "ωB97M-V": -1.07, "spread": "0.48 eV (49%)"}, "reaction_energy_with_the_by_product_in_the_gas_eV": {"r²SCAN+rVV10": -0.61, "rev-vdW-DF2": -0.39, "optB88-vdW": -0.69, "HSE06-D3(BJ)": -0.77, "ωB97M-V": -0.72, "spread": "0.38 eV (62%)"}, "desorption_barrier_of_the_by_product_eV": {"r²SCAN+rVV10": 0.7, "rev-vdW-DF2": 0.57, "optB88-vdW": 0.77, "HSE06-D3(BJ)": 0.62, "ωB97M-V": 0.8, "spread": "0.23 eV (33%)"}, "vibrations": "calculated", "log10_prefactor_per_second_at_250_C": 13.2}, "log10_rate_of_the_fastest_reaction_per_site_per_second": {"r²SCAN+rVV10": [4.0, 2.7, 1.1], "rev-vdW-DF2": [1.0, -0.6, -1.6], "optB88-vdW": [4.1, 3.7, 2.2], "HSE06-D3(BJ)": [4.1, 3.0, 1.4], "ωB97M-V": [4.1, 3.5, 1.9], "spread": [3.1, 4.3, 3.8]}}}, "comparison": {"about": "These are calculated steps on ideal slabs, and no forecast of whether or where a film grows, even where the methods agree. A rule that we built on such steps called 22 of 50 published cases of selective deposition rightly (44%), where always saying “no selectivity” gets 25. What follows comes from the same states as the rates above. The precursor's uptake is how often an empty site gains it for at least a second. Where the bound molecule stays that long, every collision is assumed to count, less any that a calculated saddle before that state turns back. Otherwise it's the collisions times the chance of its likeliest reaction that leaves its central atom there. It has a range where a product can fall back or carry that atom off, or where the whole molecule, if it ignored its neighbours, would fill most sites but leaves within a second, as the further step that uses that state up takes a second or no time. Where r²SCAN+rVV10 has a by-product leave within that second, its calculated exit is the further step, and gives no range.", "log10_of_the_precursor's_uptake_on_Cu(111)_over_that_on_Si₃N₄": {"r²SCAN+rVV10": [0.0, 0.4, "-1.1 to 2.6"], "rev-vdW-DF2": [-2.0, "-3.2 to -0.3", "-4.1 to 0.2"], "optB88-vdW": [-0.5, "-3.7 to -0.7", "-4.7 to -0.3"], "spread": [2.0, 4.1, 3.6]}, "at_250_C": "By r²SCAN+rVV10, on Cu(111) the precursor is taken up by reacting (Hf(OtBu)₄ → Hf(OtBu)₃* + OtBu*), at about 10^3 s⁻¹. On Si₃N₄ the precursor is taken up by reacting (N–H* + Hf(OtBu)₄ → N–Hf(OtBu)₃* + tBuOH), at about 10^3 s⁻¹. Its calculated uptake is within tenfold on the two by r²SCAN+rVV10, but left undecided between the two by rev-vdW-DF2 and optB88-vdW. It's over 1 s⁻¹ on both by r²SCAN+rVV10 and optB88-vdW."}, "run_times": {"about": "Measured hours of all the calculations that this pair draws on, most of which other records share. A card is a GPU.", "programs": ["dft", "dft", "PET-MAD-S 1.6.0", "dft-python", "simple-dftd3 1.7"], "r²SCAN+rVV10": {"core_hours": 2608.7}, "rev-vdW-DF2": {"core_hours": 98.75}, "optB88-vdW": {"core_hours": 130.22}, "HSE06-D3(BJ)": {"core_hours": 0.07, "card_hours": 0.04}, "ωB97M-V": {"core_hours": 0.14, "card_hours": 0.12}, "searches, and other runs": {"core_hours": 295.1, "card_hours": 0.06}}}